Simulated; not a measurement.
{"material": "amorphous As₄₀Ge₂₀Se₄₀", "nominal_atomic_percent": {"As": 40.0, "Ge": 20.0, "Se": 40.0}, "how_its_cells_were_made": "A learned potential (a NEP) cooled 6 melts of about 100 atoms (starting temperature 1200 K) at 0.7 K/ps, under 0.3 GPa, and another, PET-MAD, annealed them. VASP, in r²SCAN+rVV10 without spin, then relaxed each glass's atoms and volume at 0 K. The melts were cooled under a load, which was chosen to bring six trial glasses near their measured densities. So fast a quench leaves more disorder than a real glass has, and the composition may really crystallise or unmix.", "cell": "Number 1 of 6. One cell's values scatter about the glass's.", "atoms_in_the_cell": {"As": 40, "Ge": 20, "Se": 40}, "structure": {"method": "A learned potential's quench, last relaxed in r²SCAN+rVV10 by our DFT code.", "cubic_cell_side_angstrom": 14.113, "positions_angstrom": {"As": [[7.95, 6.15, 13.68], [3.31, 12.39, 12.86], [8.31, 5.2, 6.73], [1.43, 13.16, 0.17], [3.6, 9.71, 9.57], [2.92, 6.15, 12.37], [10.06, 3.4, 7.01], [8.03, 13.87, 10.95], [9.79, 7.06, 12.23], [10.14, 10.31, 14.07], [0.35, 3.4, 8.33], [5.14, 13.3, 0.13], [4.55, 4.7, 4.94], [8.47, 9.28, 6.79], [4.63, 4.82, 13.52], [14.11, 9.84, 8.82], [2.08, 12.23, 2.4], [5.04, 13.85, 8.94], [1.1, 6.8, 3.45], [6.58, 11.27, 14.03], [9.92, 13.09, 12.43], [8.77, 12.37, 0.41], [2.09, 1.17, 1.28], [6.6, 13.66, 6.98], [4.52, 12.43, 2.37], [10.73, 2.21, 3.77], [8.93, 1.8, 5.45], [13.5, 13.36, 9.7], [1.35, 11.88, 9.23], [8.87, 12.99, 7.79], [2.29, 9.89, 1.82], [0.17, 9.06, 2.95], [9.31, 4.1, 0.04], [1.52, 8.45, 10.26], [6.42, 8.6, 11.79], [5.68, 11.66, 8.02], [1.45, 12.91, 6.96], [3.58, 8.96, 7.2], [3.21, 0.55, 7.42], [3.98, 11.24, 6.31]], "Ge": [[13.82, 1.21, 2.04], [5.74, 2.02, 3.57], [4.34, 8.07, 13.0], [0.32, 4.39, 0.73], [2.92, 5.02, 10.21], [9.05, 3.41, 2.39], [4.53, 8.92, 2.67], [2.06, 1.81, 9.18], [11.17, 12.85, 2.82], [1.68, 4.97, 7.01], [2.83, 10.02, 13.48], [9.89, 7.01, 3.13], [9.82, 5.65, 10.17], [1.16, 8.94, 6.85], [11.12, 5.65, 13.79], [12.81, 13.06, 13.23], [9.15, 10.21, 4.59], [5.57, 10.19, 4.66], [9.86, 2.26, 12.48], [9.79, 7.15, 6.83]], "Se": [[6.51, 5.25, 12.02], [12.23, 11.32, 0.9], [5.87, 2.8, 5.79], [6.55, 8.25, 5.83], [3.85, 2.83, 10.41], [0.55, 4.84, 10.19], [7.58, 1.48, 2.2], [0.81, 9.7, 12.23], [1.23, 6.57, 1.05], [0.6, 10.33, 4.95], [8.57, 8.91, 2.65], [3.64, 5.8, 8.07], [2.31, 3.86, 5.03], [11.27, 6.89, 8.71], [10.83, 3.56, 10.56], [13.62, 3.5, 2.76], [11.61, 3.88, 5.23], [4.94, 6.86, 0.87], [6.19, 11.01, 11.68], [8.1, 5.4, 3.3], [9.48, 0.68, 9.26], [12.28, 1.06, 0.27], [5.45, 8.12, 9.68], [7.47, 1.73, 12.11], [11.32, 7.36, 4.99], [3.3, 7.42, 4.2], [11.35, 11.0, 4.5], [11.75, 6.79, 1.65], [12.98, 4.5, 12.98], [0.15, 6.78, 6.6], [13.39, 13.73, 3.71], [10.22, 10.8, 11.71], [13.51, 0.06, 7.44], [4.39, 0.12, 3.99], [1.82, 2.87, 13.73], [7.37, 11.78, 4.26], [7.72, 5.47, 9.03], [4.72, 3.94, 2.64], [10.14, 13.93, 5.96], [0.73, 0.84, 10.93]]}}, "density": {"method": "The volume that VASP's r²SCAN+rVV10 gave after the learned potential's quench.", "known_error": "It was about 4% under the measured density in 32 chalcogenide glasses and films.", "g_per_cm3": 4.49}, "thermal_conductivity": {"method": "Calculated by the harmonic theory of Allen and Feldman, in r²SCAN+rVV10 without spin, by our plane-wave PAW DFT code. That relaxed the cell's atoms again at its volume, to 0.003 eV/Å, and found its force constants by perturbation theory, at 300 eV and Γ. They were interpolated to 4×4×4 wavevectors, with the long-ranged forces of the Born charges. A mode's diffusivity sums its couplings to the others by the heat flux, and we gave that sum's delta function a Gaussian's standard deviation of 0.43 meV, which is four spacings of the lower half of the modes. The modes have Bose–Einstein statistics, and the structure is frozen at every temperature. Anharmonicity, the long free paths of sound waves, any electrons' heat and a film's interfaces are left out.", "known_error": "It usually reads low, and it failed its check on changes. For about 35 chalcogenide glasses and films at room temperature, it gave a median of about 0.75 of the measured value, and 0.6 to 1.15 for eight in ten. Most bulk selenides read about 0.7, as did Ge₂Sb₂Te₅, the best-measured film, while one laboratory's films and two Te-rich glasses mostly read high. It followed the changes among bulk Ge–Ga–Se glasses, but among like tellurides it did worse than assuming none. Other temperatures are unchecked, and many such glasses soften or crystallise below 600 K.", "at_300_k_w_per_m_k": 0.165, "along_x_y_and_z_at_300_k_w_per_m_k": [0.125, 0.185, 0.185], "by_temperature_w_per_m_k": {"100 K": 0.147, "150 K": 0.157, "200 K": 0.161, "250 K": 0.164, "300 K": 0.165, "400 K": 0.166, "500 K": 0.167, "600 K": 0.167}}, "dielectric_response": {"method": "Perturbation theory in r²SCAN+rVV10 by our DFT code, on one shifted k-point, with the ions' part from the harmonic modes at Γ. One soft mode can dominate that part in a cell.", "known_error": "These weren't checked against measurements, and defect levels in a quenched cell's gap can inflate them. In 99 chalcogenide cells the electronic constant was a median 6% above that of a method in VASP, and the static one 9%.", "electronic_dielectric_constant": 9.05, "static_dielectric_constant": 12.4, "mean_born_charges_e": {"As": 0.34, "Ge": 2.09, "Se": -1.39}}, "run_times": ["r²SCAN+rVV10 relaxation, perturbation theory with a field and Allen–Feldman sums in our DFT code (100 atoms): 1,080 s on 16 vCPUs (AMD EPYC)."]}